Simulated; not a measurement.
{"formula": "Sr2ScGeS5", "space_group": "Cmc2_1", "property": "plasma frequency and Fermi velocity", "method": {"name": "r²SCAN", "program": "The DFT code and BoltzTraP2 26.3.1", "known_error": "In our tests on 28 metals, its plasma frequencies missed the measured ones by 13% in the median and were mostly too high, most of all in the magnets Fe and FeSn, at 1.7 and 2.6 times the measured."}, "notes": ["BoltzTraP2 interpolated the bands from 273 irreducible k-points. The sums over the Fermi surface are at 300 K, without spin–orbit coupling. The plasma frequency is Drude's, unscreened. All electrons are taken to have one mean free path λ, which isn't calculated. Correlations that make electrons heavier are left out."], "caution": "Some of these results are doubtful; see the notes after them.", "structure": {"cell": {"a": 4.134, "b": 17.083, "c": 11.943}, "sites": [["Sr", "4a", 0, 0.1183, 0], ["Sr", "4a", 0, 0.1282, 0.3628], ["Sc", "4a", 0, 0.2088, 0.6576], ["Ge", "4a", 0, 0.4429, 0.2402], ["S", "4a", 0, 0.0485, 0.6557], ["S", "4a", 0, 0.2947, 0.0218], ["S", "4a", 0, 0.3138, 0.3069], ["S", "4a", 0, 0.3518, 0.6782], ["S", "4a", 0, 0.4994, 0.9092]], "relaxed_in": "r²SCAN", "starting_structure": "a calculated one from the Alexandria database"}, "values": {"plasma_frequency_eV": 2.2, "rms_fermi_velocity_1e5_m_per_s": 8.58, "resistivity_times_mean_free_path_1e-16_ohm_m2": 94.8, "lowest_plasma_frequency_eV": 0.1, "highest_plasma_frequency_eV": 3.8, "resistivity_times_mean_free_path_along_best_axis_1e-16_ohm_m2": 32.3, "resistivity_times_mean_free_path_along_worst_axis_1e-16_ohm_m2": null}, "ground_state": {"method": "r²SCAN", "program": "dft", "energy_above_hull_meV_per_atom": 74, "magnetic_order": "none"}, "notes_on_the_results": {"notes": ["The plasma frequency is 3.80 eV along a, 0.30 along c and 0.10 along b, with a root mean square of 2.20. On their own k-mesh, these sums have 0.059 states per eV and atom at the Fermi level.", "The resistivity times λ is 32.3 × 10⁻¹⁶ Ω m² along a, 1700 along c and 8000 along b, with a harmonic mean of 94.8. A product of over 999 isn't given as a value, since it is only rough, and the k-mesh's noise can make it far too low.", "A plasma frequency under 0.2 eV may be mostly the k-mesh's noise.", "Its free electrons move almost only along one direction. Such a metal often opens a gap by a Peierls distortion, which needs a larger cell or less symmetry than the relaxation allows."]}, "run_times": {"this_property": ["r²SCAN single point with band energies, 5 runs (18 atoms, 120 k-points): from 16 s (bands at 48 k-points) to 55 s (bands at 320 k-points) on 16 vCPUs, summing to 3.0 min.", "BoltzTraP2, band interpolation and Boltzmann transport, 3 runs (18 atoms, 4 bands): from 2 s (48 irreducible k-points) to 3 s (273 irreducible k-points) on 4 vCPUs (AMD EPYC), summing to 7 s.", "Together these used 48 vCPU-minutes."]}}